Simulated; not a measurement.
{"formula": "Ag4AuO4", "space_group": "I4/m", "property": "orbital make-up of the electronic states", "method": {"name": "r²SCAN, with Löwdin's projections of the states", "program": "our DFT code", "known_error": "In our tests on 61 crystals, our DFT code and VASP agreed within 0.05 eV on a centre and 1 point on a share nine times in ten, but another choice of orbitals often changes a share by 10 to 60% of itself, and typically moves a centre by 0.1 eV, or by 0.3 for an early metal's d and 0.7 for a metal's p."}, "notes": ["Our DFT code projects the states on free atoms' orbitals, made orthogonal by Löwdin's method, and our own script averages over energy, so counts and shares are approximate.", "A shell's centre is the mean energy of the middle 80% of its filled states, over all its element's atoms, and its marks are the means around their 10% and 90% points. Its count includes its share of the bonds, so a formally empty shell has one too.", "What a shell has below the lowest energy that is counted, as in the 2s bands of N, O and F, is left out, so its count can be short.", "Energies are from the Fermi level, and states are counted down to −12 eV. A shell may have gaps between its marks, so its centre is a mean and needn't be a level. Weight in a distant band can pull a mark far out, and the centre too.", "Densities of states are of both spins, and are converged to about 5%, except beside narrow peaks and in dips. Those at the Fermi level are averaged over about 0.1 eV, so beside a steep edge they take in its tail.", "The rest of the states lies in shells that aren't named, such as most elements' outer s, or in no orbital, as between the atoms. Most metals' empty p shells aren't projected on, so their neighbours' counts and shares take in part of that weight.", "These states are calculated without spin–orbit coupling, which would split Au 5d."], "structure": {"cell": {"a": 7.434, "c": 4.446}, "sites": [["Ag", "8h", 0.2255, 0.4208, 0], ["Au", "2a", 0, 0, 0], ["O", "8h", 0.0675, 0.7368, 0]], "relaxed_in": "r²SCAN", "starting_structure": "a calculated one from the Alexandria database"}, "values": {"filled_shells": {"Ag 4d": {"electrons_per_atom": 9.7, "centre_eV": -3.06, "lower_mark_eV": -4.9, "upper_mark_eV": -1.5}, "Au 5d": {"electrons_per_atom": 8.8, "centre_eV": -5.16, "lower_mark_eV": -7.0, "upper_mark_eV": -2.1}, "O 2p": {"electrons_per_atom": 5.0, "centre_eV": -3.67, "lower_mark_eV": -6.7, "upper_mark_eV": -0.8}}, "states_at_the_fermi_level_per_eV_per_atom": 0.44, "mean_states_per_eV_per_atom_in_ranges_from_the_fermi_level": {"−1.5 to 0 eV": 0.6, "−0.3 to 0 eV": 0.43, "0 to 0.3 eV": 0.34, "0 to 1.5 eV": 0.14}, "shares_at_the_fermi_level_percent": {"O 2p": 48, "Ag 4d": 41, "Au 5d": 4, "the rest": 7}, "states_at_the_fermi_level_per_eV_per_atom_of_its_element": {"Ag 4d": 0.4, "Au 5d": 0.17, "O 2p": 0.48}}, "ground_state": {"method": "r²SCAN", "program": "our DFT code", "energy_above_hull_meV_per_atom": 53, "magnetic_order": "none"}, "notes_on_the_results": {"notes": ["Within 1.5 eV of the Fermi level the density of states, per eV and atom and averaged over about 0.1 eV, is highest (1.04) at −0.90 eV. It stays above half of that from −1.28 to −0.68 eV. Within 1.5 eV of the Fermi level it is lowest (0.016) at +0.55 eV."]}, "run_times": {"this_property": ["Our DFT code, r²SCAN single point with density of states (9 atoms, 9×9×9 k-mesh, 17×17×17 k-mesh for the density of states): 23 s on 16 vCPUs (AMD EPYC)."]}}